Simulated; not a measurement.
{"formula": "TlCa2PuCl8", "space_group": "P2/m", "property": "relaxed structure and formation energy", "method": {"name": "r²SCAN+rVV10", "program": "dft", "known_error": "On compounds of Pa to Cm in our tests, with or without rVV10, it missed over 50 measured formation enthalpies by 0.07 to 0.08 eV per atom and 147 volumes by 2.2% on average."}, "notes": ["A learned potential took the relaxation's first steps, and DFT finished it. No distortion of lower symmetry was looked for, except any that an order of spins or orbitals brings, so the crystal may be unstable against one.", "The values with spin–orbit coupling rest on a further run, with no atom moved and the spins started along c. All the others leave it out. With Pa to Cm we haven't tested the coupling's effect on the formation energy against measurement, and it can differ much between functionals and between programs.", "The hull is built from a list of measured and predicted phases of these elements, in the same method. Most of those were relaxed by a learned potential and then loosely by DFT, which in a few left the potential's cell as it was.", "In our tests the cohesive energies of Th to Cm missed by up to 1 eV per atom.", "Without spin–orbit coupling, which lowers free atoms of Tl, Pb, Bi and Po, the cohesive energy is too high.", "The density takes Pu's mass number as 244.", "A label such as Cl1 counts that element's sites, in the structure's order.", "Our list of phases has no other structure of this formula, so none was compared.", "A partly filled 5f shell has several states in r²SCAN, and a calculation can end in one that is up to 0.1 eV per atom above the lowest, with another gap and another ranking of the magnetic orders.", "The moments on plutonium are the spins alone, without the orbital moment, which opposes the spin and is usually as large or larger. The real moments on plutonium, and their order, may be quite different, or they may vanish. With five 5f electrons plutonium's real moment is about 1 μB at most, and with six it is zero, so a larger spin here doesn't mean a larger real moment.", "Plutonium has no stable isotope, so this crystal is radioactive.", "With spin–orbit coupling a gap in r²SCAN+rVV10 is usually too narrow, so it needn't be nearer the real one than the gap without.", "r²SCAN+rVV10 can choose the wrong magnetic order, or give one to a crystal that really has none."], "caution": "Some of these results are doubtful; see the notes after them.", "structure": {"cell": {"a": 6.417, "b": 8.551, "c": 6.525, "beta": 90.45}, "sites": [["Tl", "1a", 0, 0, 0], ["Ca", "2l", 0.5, 0.2456, 0.5], ["Pu", "1b", 0, 0.5, 0], ["Cl", "2m", 0.2655, 0, 0.6161], ["Cl", "2n", 0.2602, 0.5, 0.6562], ["Cl", "4o", 0.2616, 0.2825, 0.155]], "relaxed_in": "r²SCAN+rVV10", "before_relaxation": {"source": "a calculated one from the Alexandria database", "space_group": "P2/m", "cell": {"a": 6.543, "b": 8.69, "c": 6.693, "beta": 90.26}, "sites": [["Tl", "1a", 0, 0, 0], ["Ca", "2l", 0.5, 0.2462, 0.5], ["Pu", "1b", 0, 0.5, 0], ["Cl", "2m", 0.2821, 0, 0.6322], ["Cl", "2n", 0.2723, 0.5, 0.6744], ["Cl", "4o", 0.2436, 0.2855, 0.1726]]}}, "values": {"formation_energy_eV_per_atom": -2.379, "energy_above_hull_meV_per_atom": 79, "cohesive_energy_eV_per_atom": 4.13, "band_gap_eV": 0.99, "gap_is_direct": false, "least_direct_gap_eV": 1.0, "density_g_per_cm3": 3.77, "volume_Å3_per_atom": 29.83, "magnetic_order": "ferromagnetic", "kind_of_order_is_decided_in_this_method": false, "net_moment_μB_per_formula_unit": 5.0, "formation_energy_with_spin_orbit_eV_per_atom": -2.355, "band_gap_with_spin_orbit_eV": 0.85, "dimensions_of_bonding": 3, "is_polar": false, "nearest_neighbours_Å": {"Ca–Cl": 2.7, "Pu–Cl": 2.7, "Tl–Cl": 3.04}, "neighbours": {"Tl": "6 Cl (2 at 3.04 and 4 at 3.11 Å) [TlCl₆ octahedron, angles 78 to 102°]", "Ca": "6 Cl (2 at 2.70, 2 at 2.73 and 2 at 2.86 Å) [CaCl₆ octahedron, angles 78 to 101°]", "Pu": "6 Cl (4 at 2.70 and 2 at 2.81 Å) [PuCl₆ octahedron, angles 86 to 94°]", "Cl1": "2 Ca at 2.70 Å (102° apart) and 1 Tl at 3.04 Å", "Cl2": "1 Pu at 2.81 Å and 2 Ca at 2.86 Å", "Cl3": "1 Pu at 2.70 Å, 1 Ca at 2.73 Å and 1 Tl at 3.11 Å"}, "lowest_mixture_of_other_formulas": [{"formula": "CaCl2", "space_group": "Pbca", "share_of_atoms": 0.5, "formation_energy_eV_per_atom": -2.808, "structure_is_by_analogy": true}, {"formula": "Tl2PuCl5", "space_group": "Pnma", "share_of_atoms": 0.333, "formation_energy_eV_per_atom": -1.904, "structure_is_from": "Alexandria"}, {"formula": "PuCl3", "space_group": "P6_3/m", "share_of_atoms": 0.167, "formation_energy_eV_per_atom": -2.514, "structure_is_from": "the Materials Project"}], "energy_above_that_mixture_meV_per_atom": 79}, "notes_on_the_results": {"notes": ["The lowest orders that were compared lie within 1 meV per magnetic atom of each other, so in this method the crystal would order only below about 10 K, if at all, unless other pairs of spins couple more strongly.", "Through its 6 Cl, Tl shares edges with 2 Pu, and corners with 8 Ca. Through its 6 Cl, Ca shares edges with 2 Ca, and corners with 4 Tl and 4 Pu. Through its 6 Cl, Pu shares edges with 2 Tl, and corners with 8 Ca.", "The formation energy is relative to hcp Tl, fcc Ca, distorted δ-Pu (not its usual form, antiferromagnetic in r²SCAN+rVV10, unlike the real metal) and Cl₂ molecules.", "The CaCl₂ in the mixture lies 10 meV per atom below a measured form, which is in space group Pnnm (COD 1011280).", "The magnetic order is undecided, since the lowest states are too close to rank with confidence.", "The band gap is indirect, from the zone-boundary point k = (0, 0.5, 0) to the zone-boundary point k = (0.5, 0, 0). Both edges of the gap belong to the majority spin. The least direct gap within one spin lies at the zone-boundary point k = (0.5, 0, 0). r²SCAN puts the filled 5f levels of plutonium too high and the empty ones too low, so the real gap may be much wider than r²SCAN's, as it was by 1.5 to 2 eV in our tests of three dioxides. Here k is in the reciprocal axes of the conventional cell.", "Spin–orbit coupling changes the gap by at most a third, and on average narrows the direct gaps by under a third of the least one, so the bands are taken not to be inverted by it."]}, "run_times": {"relaxation_and_ground_state": ["The learned potential PET-OMat, first guess at the structure, which DFT may not use (12 atoms): 11 s on 4 vCPUs (Intel Xeon).", "r²SCAN+rVV10 single point, 3 runs (12 atoms, spin-polarised): from 48 s (36 k-points, light settings) to 87 s (36 k-points) on 4 vCPUs (Intel Xeon), summing to 3.2 min.", "r²SCAN+rVV10 single point, 8 runs (spin-polarised): from 35 s (24 atoms, 16 k-points, light settings) to 60 s (24 atoms, 18 k-points, light settings) on 16 vCPUs (Intel Xeon), summing to 6.4 min.", "r²SCAN+rVV10 relaxation, 5 runs (spin-polarised): from 64 s (12 atoms, 60 k-points, 2 steps) to 3.5 min (12 atoms, 36 k-points, 12 steps) on 16 vCPUs (Intel Xeon), summing to 9.6 min.", "r²SCAN+rVV10 single point with band energies, 3 runs (12 atoms, spin-polarised): from 34 s (36 k-points, bands at 16 k-points) to 71 s (120 k-points, bands at 130 k-points) on 16 vCPUs, summing to 2.3 min.", "r²SCAN+rVV10+SOC single point with band energies, 2 runs (12 atoms, 36 k-points): 3.9 min (bands at 16 k-points) and 9.1 min (with a search for the band edges over many further k-points) on 16 vCPUs.", "Together these used 8.6 vCPU-hours."]}}